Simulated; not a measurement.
{"property": "hyperfine couplings of a paramagnetic defect, as ESR and ENDOR would see them", "host": "wurtzite AlN", "formula": "AlN", "defect": "Si on a site of N", "symbol": "Si_N", "charge": 1, "spin_S": "1", "method": "Every coupling is calculated by DFT, and not measured, in the plane-wave PAW program VASP 6.6.1 (a patched build), with the tensors as in Szász, Hornos, Marsman and Gali (Phys. Rev. B 88, 075202). Each is under its method's name: the screened hybrid HSE06; DD-PBE0, an unscreened hybrid with a share of 1/ε∞ = 0.236 of exact exchange (with ε∞ from r²SCAN in our DFT code); the meta-GGA r²SCAN; or the GGA PBEsol. With less exact exchange a trapped carrier tends to spread further. The cell has 160 sites, on r²SCAN's lattice from our DFT code, with the Γ point alone, a cutoff of 400 eV and the PAW files Al_GW, N and Si_GW. The starting structure and the spin came from an earlier search over sites, shapes and spins, in r²SCAN and HSE06 in our DFT code. HSE06 relaxed it at that spin, aiming at forces under 0.05 eV/Å. Each method was then made self-consistent at that one structure and spin, from HSE06's orbitals. To show the one k-point's error, which is probably smaller in the hybrids, PBEsol was also run on a 2×2×2 Monkhorst–Pack mesh. The contact term includes VASP's perturbative term for the core's polarisation at N, which VASP finds with a GGA's potential in every method. It leaves out the frozen core's polarisation at Al and Si. The calculation is scalar-relativistic, with no spin–orbit coupling, and so has no g shift and no orbital term. It has no vibrations either. Nuclear spins, moments and abundances are from EasySpin's table, after Stone (IAEA INDC(NDS)-0658 and 0650).", "lab_check": "For nuclei other than transition-metal guests' own, the method passed its check against 73 measured couplings of 45 centres: HSE06's median error in a coupling's size was 7%, with 65 within 30%. DD-PBE0's was 7%, r²SCAN's 10% and PBEsol's 19%. HSE06's median error in 16 measured quadrupole couplings' sizes was 8%, and 58 of 71 centres had the point group of their source's model. Signs weren't checked, and many of the measured values were read from abstracts or from others' tables. Another 8 measured centres have no finished calculation.", "known_error": "In tests in HSE06 on a few centres, the largest coupling of the atom with the most spin changed by up to 7% in a cell twice as large (5 centres, in SiC, AlN, Si₃N₄ and HfO₂), by up to 3% with a higher cutoff and finer grids (9 centres), and by under 1% when relaxed further (10). In the first two of those tests, weaker couplings changed by up to 11% and 6%. All of those were at the Γ point. For five more centres in smaller cells of InGaZnO₄, In₂O₃ and ZnO, three of them at a mean-value point, the higher cutoff and finer grids changed none by over 4%. In narrower gaps the spin reaches further, and the errors are larger: for Se⁺ in Si, in PBEsol, 512 sites on a mesh changed the nearest Si's coupling by about 20%, and a weaker one by over a factor of two. Each PAW file was tested on a few small radicals or free ions, against all-electron X2C in PySCF in the same functional, with the coupling's operator by our own code. Each isotope below has VASP's error in a for the worst test with s-like spin, and for the worst with pure p or d spin, whose a comes from polarisation alone, where there was such a test. Those errors are percentages of the all-electron HSE06 value, and a positive one lies on the side away from zero. With p or d spin, much of r²SCAN's and PBEsol's difference from HSE06 in a is this error in the core's treatment, so b and the atoms' spins compare the functionals more fairly. The field gradients weren't tested in that way. Quadrupole couplings of B, Zn, Ga, Ge and In may be somewhat off. Searching 47 defects again, with three times the random moves, found a state that was over 0.1 eV lower at 5 of their 154 stable charges (3%), all in oxides.", "definitions": "Couplings are for H = S·A·I, with the state's whole spin S, and include the sign of the isotope's magnetic moment. The isotropic part a is the contact term. The axial part b is half of the dipolar principal value of largest size, so an axial tensor has a + 2b along its axis and a − b across it. At g = 2, 28.0 MHz splits a line by 1 mT. Vzz is the electric field gradient's principal value of largest size, and η is |Vxx − Vyy|/|Vzz|. In the methods other than HSE06, b and Vzz are from the principal values whose axes lie nearest to HSE06's. An atom's spin is the net spin, in electrons, of all the space that is nearer to it than to any other atom, so a vacancy's is shared among its neighbours. The parts by angular momentum are those within its PAW sphere, which misses much of a diffuse orbital and can take in some of a neighbour's. Places are in Å from the defect's middle. They and the axes are in the Cartesian frame of the primitive cell below. A small v is a vacancy.", "notes": ["The quadrupole coupling of Al may be somewhat too small, through its PAW file."], "structure_in_HSE06": {"in_words": "One Si lies on a 4-fold site of N, with 4 Al at 2.26 to 2.41 Å. Of the host's other atoms, these have drawn together: N–Al from 3.08 to 2.27 Å.", "atoms_as_element_x_y_z_spin": ["Si 0.00 0.00 0.00 0.96", "Al 0.00 -2.10 0.85 0.04", "Al 1.79 1.15 0.89 0.13", "Al -1.79 1.16 0.89 0.13", "Al 0.00 0.01 -2.41 0.11"]}, "spin_on_all_atoms_by_element": {"HSE06": {"Al": 0.46, "N": 0.58, "Si": 0.96}, "DD-PBE0": {"Al": 0.46, "N": 0.58, "Si": 0.96}, "r²SCAN": {"Al": 0.44, "N": 0.61, "Si": 0.95}, "PBEsol": {"Al": 0.47, "N": 0.65, "Si": 0.89}, "PBEsol on the mesh": {"Al": 0.47, "N": 0.64, "Si": 0.89}}, "isotopes": {"²⁹Si": {"I": "1/2", "γ/2π_MHz/T": -8.465, "natural_abundance_percent": 4.6832, "tests_on_radicals": {"with s-like spin": {"all_electron_a_in_HSE06_MHz": -416, "VASP's_error_percent": {"HSE06": 1, "r²SCAN": -5, "PBEsol": 2}}, "with pure p spin": {"all_electron_a_in_HSE06_MHz": -145, "VASP's_error_percent": {"HSE06": 3, "r²SCAN": -15, "PBEsol": 8}}, "VASP's_error_in_b_in_HSE06_percent": -1}}, "²⁷Al": {"I": "5/2", "γ/2π_MHz/T": 11.103, "Q_barn": 0.1466, "natural_abundance_percent": 100.0, "tests_on_radicals": {"with s-like spin": {"all_electron_a_in_HSE06_MHz": 640, "VASP's_error_percent": {"HSE06": -1, "r²SCAN": -5, "PBEsol": 0}}, "with pure p spin": {"all_electron_a_in_HSE06_MHz": -118, "VASP's_error_percent": {"HSE06": 4, "r²SCAN": 11, "PBEsol": -4}}, "VASP's_error_in_b_in_HSE06_percent": 0}}, "¹⁴N": {"I": "1", "γ/2π_MHz/T": 3.078, "Q_barn": 0.02044, "natural_abundance_percent": 99.632, "tests_on_radicals": {"with s-like spin": {"all_electron_a_in_HSE06_MHz": 127, "VASP's_error_percent": {"HSE06": 2, "r²SCAN": 13, "PBEsol": 5}}, "with pure p spin": {"all_electron_a_in_HSE06_MHz": 26.2, "VASP's_error_percent": {"HSE06": 6, "r²SCAN": 67, "PBEsol": 22}}, "VASP's_error_in_b_in_HSE06_percent": 3}}}, "about_the_shells": "No symmetry was imposed on the runs. The approximate point group has those of the crystal's operations that keep the nearby atoms within 0.07 Å (0.2 Å in a flexible network, if its bonds match), and the main spins and their couplings within 15%, in HSE06 or on a mesh if one was run. Spins and tensors are averaged over it, since the supercell and its k-point often have less symmetry than the defect. Where they split like nuclei by more than that, the group found is too low. A shell is the nuclei of one element that lie about as far from the defect's middle and whose principal values match within about 5% of the largest, by symmetry or by chance. Its values are their mean, and its place, neighbours and axis are those of one of them. Only the defect's own atoms, those with the most spin and the most strongly coupled are given, and none that lies nearly as close to the defect's image in the next cell. The values are for one frozen structure, whose spin can be gathered on fewer atoms than ESR finds. A real centre that hops or tunnels between like distortions shows their average, and one on another of the host's sites may differ.", "approximate_point_group": "Cs", "shells": [{"nucleus": "²⁹Si", "count": 1, "role": "the defect's own and the one with the most spin in HSE06", "place_Å": "0.00 0.00 0.00", "neighbours": "4 Al at 2.26 to 2.41 Å", "spin_on_each_atom": {"HSE06": 0.958, "DD-PBE0": 0.956, "r²SCAN": 0.947, "PBEsol": 0.889, "PBEsol on the mesh": 0.891}, "spin_in_its_sphere_in_HSE06": {"s": 0.012, "p": 0.446, "d": 0.008}, "isotropic_a_MHz": {"r²SCAN": -37.6}, "axial_b_MHz": {"HSE06": 37.3, "DD-PBE0": 37.3, "r²SCAN": 36.8, "PBEsol": 34.0, "PBEsol on the mesh": 34.0}, "principal_values_in_HSE06_MHz": [59.5, -53.6, -51.3], "axis_of_b_in_HSE06": "0.00 0.99 0.17"}, {"nucleus": "²⁷Al", "count": 2, "place_Å": "1.79 1.15 0.89", "from_the_nearest_atom_with_the_most_spin_Å": 2.31, "neighbours": "3 N at 1.84 to 1.87 Å and 1 Si at 2.31 Å", "spin_on_each_atom": {"HSE06": 0.126, "DD-PBE0": 0.126, "r²SCAN": 0.119, "PBEsol": 0.117, "PBEsol on the mesh": 0.119}, "spin_in_its_sphere_in_HSE06": {"s": 0.008, "p": 0.037, "d": 0.016}, "isotropic_a_MHz": {"HSE06": 34.0, "DD-PBE0": 33.9, "r²SCAN": 32.9, "PBEsol": 30.7, "PBEsol on the mesh": 32.8}, "axial_b_MHz": {"HSE06": 8.72, "DD-PBE0": 8.7, "r²SCAN": 8.25, "PBEsol": 7.8, "PBEsol on the mesh": 7.94}, "principal_values_in_HSE06_MHz": [51.4, 25.6, 25.0], "axis_of_b_in_HSE06": "0.78 0.51 0.36", "quadrupole_coupling_eQVzz/h_MHz": {"HSE06": 9.33, "DD-PBE0": 9.32, "r²SCAN": 8.35, "PBEsol": 8.29, "PBEsol on the mesh": 8.43}, "η_in_HSE06": 0.42}, {"nucleus": "²⁷Al", "count": 1, "place_Å": "0.00 0.01 -2.41", "from_the_nearest_atom_with_the_most_spin_Å": 2.41, "neighbours": "4 N at 1.86 to 2.27 Å and 1 Si at 2.41 Å", "spin_on_each_atom": {"HSE06": 0.111, "DD-PBE0": 0.111, "r²SCAN": 0.105, "PBEsol": 0.103, "PBEsol on the mesh": 0.103}, "spin_in_its_sphere_in_HSE06": {"s": -0.001, "p": 0.026, "d": 0.021}, "isotropic_a_MHz": {"HSE06": -7.29, "DD-PBE0": -7.09, "r²SCAN": -4.72, "PBEsol": -0.63, "PBEsol on the mesh": -0.75}, "axial_b_MHz": {"HSE06": 7.09, "DD-PBE0": 7.06, "r²SCAN": 6.77, "PBEsol": 6.25, "PBEsol on the mesh": 6.26}, "principal_values_in_HSE06_MHz": [-14.5, -14.3, 6.89], "axis_of_b_in_HSE06": "0.00 -0.02 1.00", "quadrupole_coupling_eQVzz/h_MHz": {"HSE06": 15.2, "DD-PBE0": 15.2, "r²SCAN": 14.2, "PBEsol": 13.9, "PBEsol on the mesh": 13.9}, "η_in_HSE06": 0.08}, {"nucleus": "¹⁴N", "count": 2, "place_Å": "-1.60 0.97 -2.40", "from_the_nearest_atom_with_the_most_spin_Å": 3.04, "neighbours": "4 Al at 1.86 to 1.90 Å", "spin_on_each_atom": {"HSE06": 0.087, "DD-PBE0": 0.087, "r²SCAN": 0.09, "PBEsol": 0.09, "PBEsol on the mesh": 0.09}, "spin_in_its_sphere_in_HSE06": {"s": 0.006, "p": 0.057}, "isotropic_a_MHz": {"HSE06": 8.12, "DD-PBE0": 8.06, "r²SCAN": 9.34, "PBEsol": 6.98, "PBEsol on the mesh": 6.88}, "core's_part_of_a_in_HSE06_MHz": -2.06, "axial_b_MHz": {"HSE06": 2.25, "DD-PBE0": 2.25, "r²SCAN": 2.37, "PBEsol": 2.25, "PBEsol on the mesh": 2.23}, "principal_values_in_HSE06_MHz": [12.6, 5.9, 5.84], "axis_of_b_in_HSE06": "0.55 -0.34 0.76", "quadrupole_coupling_eQVzz/h_MHz": {"HSE06": 0.26, "DD-PBE0": 0.26, "r²SCAN": 0.25, "PBEsol": 0.23, "PBEsol on the mesh": 0.22}, "η_in_HSE06": 0.79}, {"nucleus": "¹⁴N", "count": 2, "place_Å": "-3.13 0.06 0.18", "from_the_nearest_atom_with_the_most_spin_Å": 3.14, "neighbours": "4 Al at 1.87 to 1.91 Å", "spin_on_each_atom": {"HSE06": 0.075, "DD-PBE0": 0.076, "r²SCAN": 0.078, "PBEsol": 0.08, "PBEsol on the mesh": 0.073}, "spin_in_its_sphere_in_HSE06": {"s": 0.005, "p": 0.051}, "isotropic_a_MHz": {"HSE06": 6.25, "DD-PBE0": 6.2, "r²SCAN": 7.32, "PBEsol": 5.12, "PBEsol on the mesh": 5.87}, "core's_part_of_a_in_HSE06_MHz": -1.9, "axial_b_MHz": {"HSE06": 2.04, "DD-PBE0": 2.05, "r²SCAN": 2.14, "PBEsol": 2.09, "PBEsol on the mesh": 1.83}, "principal_values_in_HSE06_MHz": [10.3, 4.21, 4.2], "axis_of_b_in_HSE06": "1.00 -0.02 0.00", "quadrupole_coupling_eQVzz/h_MHz": {"HSE06": 0.26, "DD-PBE0": 0.26, "r²SCAN": 0.26, "PBEsol": 0.23, "PBEsol on the mesh": 0.23}, "η_in_HSE06": 0.82}, {"nucleus": "²⁷Al", "count": 2, "place_Å": "-1.63 0.99 -4.30", "from_the_nearest_atom_with_the_most_spin_Å": 4.7, "neighbours": "4 N at 1.86 to 1.93 Å", "spin_on_each_atom": {"HSE06": 0.008, "DD-PBE0": 0.008, "r²SCAN": 0.009, "PBEsol": 0.009, "PBEsol on the mesh": 0.01}, "spin_in_its_sphere_in_HSE06": {"s": 0.001, "p": 0.004, "d": 0.002}, "isotropic_a_MHz": {"HSE06": 5.53, "DD-PBE0": 5.66, "r²SCAN": 6.37, "PBEsol": 6.67, "PBEsol on the mesh": 6.92}, "axial_b_MHz": {"HSE06": 0.97, "DD-PBE0": 0.98, "r²SCAN": 1.02, "PBEsol": 1.07, "PBEsol on the mesh": 1.07}, "principal_values_in_HSE06_MHz": [7.48, 4.67, 4.46], "axis_of_b_in_HSE06": "-0.11 0.05 0.99", "quadrupole_coupling_eQVzz/h_MHz": {"HSE06": -6.02, "DD-PBE0": -6.02, "r²SCAN": -5.82, "PBEsol": -5.8, "PBEsol on the mesh": -5.82}, "η_in_HSE06": 0.97}, {"nucleus": "¹⁴N", "count": 1, "place_Å": "0.00 -1.85 -2.43", "from_the_nearest_atom_with_the_most_spin_Å": 3.05, "neighbours": "4 Al at 1.86 to 1.89 Å", "spin_on_each_atom": {"HSE06": 0.051, "DD-PBE0": 0.051, "r²SCAN": 0.053, "PBEsol": 0.052, "PBEsol on the mesh": 0.053}, "spin_in_its_sphere_in_HSE06": {"s": 0.004, "p": 0.035}, "isotropic_a_MHz": {"HSE06": 4.34, "DD-PBE0": 4.31, "r²SCAN": 4.77, "PBEsol": 3.36, "PBEsol on the mesh": 3.45}, "core's_part_of_a_in_HSE06_MHz": -1.27, "axial_b_MHz": {"HSE06": 1.4, "DD-PBE0": 1.41, "r²SCAN": 1.48, "PBEsol": 1.36, "PBEsol on the mesh": 1.38}, "principal_values_in_HSE06_MHz": [7.15, 2.96, 2.9], "axis_of_b_in_HSE06": "0.00 0.68 0.74", "quadrupole_coupling_eQVzz/h_MHz": {"HSE06": 0.44, "DD-PBE0": 0.44, "r²SCAN": 0.43, "PBEsol": 0.41, "PBEsol on the mesh": 0.4}, "η_in_HSE06": 0.9}, {"nucleus": "¹⁴N", "count": 1, "place_Å": "0.00 -1.80 2.71", "from_the_nearest_atom_with_the_most_spin_Å": 3.25, "neighbours": "4 Al at 1.88 to 1.91 Å", "spin_on_each_atom": {"HSE06": 0.042, "DD-PBE0": 0.042, "r²SCAN": 0.045, "PBEsol": 0.047, "PBEsol on the mesh": 0.046}, "spin_in_its_sphere_in_HSE06": {"s": 0.003, "p": 0.027}, "isotropic_a_MHz": {"HSE06": 3.64, "DD-PBE0": 3.61, "r²SCAN": 4.27, "PBEsol": 3.17, "PBEsol on the mesh": 3.35}, "core's_part_of_a_in_HSE06_MHz": -0.98, "axial_b_MHz": {"HSE06": 1.1, "DD-PBE0": 1.1, "r²SCAN": 1.2, "PBEsol": 1.17, "PBEsol on the mesh": 1.13}, "principal_values_in_HSE06_MHz": [5.83, 2.56, 2.53], "axis_of_b_in_HSE06": "0.00 -0.60 0.80", "quadrupole_coupling_eQVzz/h_MHz": {"HSE06": 0.34, "DD-PBE0": 0.34, "r²SCAN": 0.34, "PBEsol": 0.31, "PBEsol on the mesh": 0.29}, "η_in_HSE06": 0.01}], "zero_field_splitting": {"about": "It's for H = D(Sz² − S(S+1)/3) + E(Sx² − Sy²), and has only the electrons' magnetic dipole interaction, in one spin-polarised determinant. That leaves out spin–orbit coupling, which matters beside heavier atoms, or where two spins share one atom or a diatomic. It isn't corrected for spin contamination, which can change it by tens of per cent. A D or an E under about 150 MHz can be wholly the supercell's, and where E is near D/3, D's sign means little. Unless symmetry makes it zero, a small E beside a large D is rough, and is given only as a bound. It missed its check against 8 measured centres in diamond, SiC and h-BN: HSE06's median error in D's size was 42%, with 6 too large, and PBEsol's was 23%.", "D_MHz": {"HSE06": 4510, "DD-PBE0": 4487, "r²SCAN": 4463, "PBEsol": 3910}, "axis_in_HSE06": "0.00 0.99 0.12"}, "agreement_between_methods": {"about": "Each is against HSE06. The overlap is 1 − Σ|s − s′|/Σ(|s| + |s′|) over all atoms, and is 1 where their spins are the same. The counts and the mean are over the shells above that have a principal value of 5 MHz or more in HSE06, and the mean is of the changes' sizes, in the principal value whose axis lies nearest to that of HSE06's largest. DD-PBE0 has nearly HSE06's share of exact exchange in this host, so their agreement is little test.", "DD-PBE0": {"overlap_of_the_atoms'_spins": 1.0, "shells_with_the_same_sign_of_a": "8 of 8", "same_strongest_shell": true, "mean_change_in_the_largest_principal_value_percent": 1}, "r²SCAN": {"overlap_of_the_atoms'_spins": 0.98, "shells_with_the_same_sign_of_a": "8 of 8", "same_strongest_shell": true, "mean_change_in_the_largest_principal_value_percent": 15}, "PBEsol": {"overlap_of_the_atoms'_spins": 0.95, "shells_with_the_same_sign_of_a": "8 of 8", "same_strongest_shell": true, "mean_change_in_the_largest_principal_value_percent": 22}}, "host_crystal": {"space_group": "P6_3mc", "primitive_cell_Å": ["3.1071 0.0000 0.0000", "-1.5536 2.6908 0.0000", "0.0000 0.0000 4.9789"], "supercell_matrix": [[-4, 0, 0], [1, -2, 2], [2, 5, 0]], "nearest_image_Å": 12.4}, "run_times": ["a rough start in PBEsol or PBEsol+U, an HSE06 relaxation, and the couplings in HSE06 and then in the three other methods, and in PBEsol on a mesh, in VASP (160 atoms): 2,241 s on 16 vCPUs (Intel Xeon)."]}